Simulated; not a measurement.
{"formula": "Y4Al2O9", "space_group": "P2_1/c", "property": "dielectric response", "method": {"name": "r²SCAN perturbation theory, at 0 K", "program": "dft", "known_error": "In our tests against measurements, in r²SCAN, electronic permittivities of main-group and closed-shell compounds were typically 4% too high (65 crystals), and static ones under 20 were 4% off (85, mostly measured at room temperature)."}, "notes": ["The indices and the reflectance, at normal incidence, hold well below the gap and above the vibrations, and the polarisability is by Clausius and Mossotti's relation. A single permittivity is a mean over directions, and the single index and the reflectance follow from the mean electronic permittivity. The principal indices are listed lowest first, and the birefringence is their spread.", "Tensors have x along a and y in the plane of a and b, and a Born tensor is that of the atom at its site's listed position, with a row for each direction of the field. An element's sites are numbered in the structure's order.", "The listed frequencies are harmonic, at Γ and transverse, with each degenerate set given once. Stability away from Γ wasn't calculated.", "The remaining notes are on the crystal's structure and ground state.", "The gap in r²SCAN is typically 20 to 30% too narrow, by our tests."], "values": {"static_permittivity": 13.8, "electronic_permittivity": 3.43, "ionic_permittivity": 10.3, "refractive_index": 1.85, "principal_refractive_indices": [1.835, 1.855, 1.866], "birefringence": 0.031, "reflectance_below_the_gap": 0.089, "electronic_polarisability_Å3_per_formula_unit": 21.8, "static_permittivity_tensor": [[15.7, 0, -0.1], [0, 11.9, 0], [-0.1, 0, 13.7]], "electronic_permittivity_tensor": [[3.48, 0, 0.02], [0, 3.44, 0], [0.02, 0, 3.37]], "born_charges_e": [{"site": "Y1", "mean": 3.75, "tensor": [[4.19, -0.05, -0.02], [-0.04, 3.71, 0.46], [0.01, 0.55, 3.33]]}, {"site": "Y2", "mean": 3.67, "tensor": [[4.03, -0.08, 0.01], [-0.07, 3.74, 0.32], [0.06, 0.38, 3.23]]}, {"site": "Y3", "mean": 3.67, "tensor": [[3.76, -0.08, 0.07], [-0.07, 3.69, -0.2], [0.04, -0.21, 3.57]]}, {"site": "Y4", "mean": 3.69, "tensor": [[3.75, -0.01, 0.09], [-0.01, 3.72, -0.37], [0.08, -0.4, 3.6]]}, {"site": "Al1", "mean": 2.57, "tensor": [[2.21, 0.14, 0.01], [0.23, 2.69, -0.26], [0, -0.26, 2.82]]}, {"site": "Al2", "mean": 2.58, "tensor": [[2.2, 0.13, 0.05], [0.23, 2.67, 0.23], [0.02, 0.3, 2.89]]}, {"site": "O1", "mean": -2.17, "tensor": [[-2.06, 0.28, -0.27], [0.22, -2.16, 0.06], [-0.21, 0.03, -2.29]]}, {"site": "O2", "mean": -2.39, "tensor": [[-2.42, 0.03, -0.04], [0, -2.21, 0.19], [-0.08, 0.11, -2.54]]}, {"site": "O3", "mean": -2.16, "tensor": [[-2.31, -0.05, -0.06], [-0.1, -2.52, 0.32], [-0.05, 0.29, -1.64]]}, {"site": "O4", "mean": -2.18, "tensor": [[-2.14, -0.34, -0.23], [-0.25, -2.32, 0.04], [-0.16, 0.07, -2.08]]}, {"site": "O5", "mean": -2.21, "tensor": [[-2.16, -0.28, 0.16], [-0.17, -2.27, -0.21], [0.11, -0.19, -2.2]]}, {"site": "O6", "mean": -2.15, "tensor": [[-2.29, -0.02, 0.01], [-0.08, -2.45, -0.24], [0.02, -0.22, -1.72]]}, {"site": "O7", "mean": -2.2, "tensor": [[-2.04, 0.23, 0.19], [0.18, -2.11, 0.15], [0.12, 0.13, -2.46]]}, {"site": "O8", "mean": -2.03, "tensor": [[-2.2, 0, -0.02], [0, -1.85, 0.13], [0.01, 0.15, -2.04]]}, {"site": "O9", "mean": -2.44, "tensor": [[-2.51, -0.06, 0.04], [-0.03, -2.35, 0.18], [0.05, 0.13, -2.47]]}], "infrared_active_frequencies_cm-1": [88, 90, 95, 110, 111, 117, 119, 133, 135, 138, 147, 149, 152, 154, 160, 166, 175, 176, 181, 192, 203, 204, 217, 229, 232, 236, 247, 247, 250, 258, 266, 270, 272, 279, 284, 299, 302, 315, 316, 318, 321, 335, 339, 339, 344, 349, 355, 361, 365, 366, 377, 382, 393, 394, 398, 411, 421, 423, 429, 441, 452, 455, 459, 478, 483, 499, 506, 513, 538, 541, 555, 591, 603, 703, 710, 735, 755, 764, 770, 785, 785, 798, 815, 862, 879, 900, 901], "permittivity_that_each_adds": [0.37, 0.01, 0.03, 0.12, 0.63, 0.03, 0.24, 0.28, 0.09, 0.02, 1.27, 0.45, 0.03, 0.02, 0.0, 0.0, 0.02, 0.28, 0.02, 0.01, 0.0, 0.1, 0.07, 0.09, 0.3, 0.48, 0.08, 0.2, 0.29, 0.07, 0.1, 0.2, 0.04, 0.6, 0.06, 0.1, 0.0, 0.11, 0.1, 0.03, 0.62, 0.01, 0.0, 0.72, 0.16, 0.27, 0.18, 0.07, 0.02, 0.07, 0.03, 0.01, 0.26, 0.02, 0.13, 0.01, 0.02, 0.03, 0.01, 0.0, 0.0, 0.08, 0.03, 0.03, 0.0, 0.02, 0.0, 0.0, 0.0, 0.08, 0.0, 0.0, 0.01, 0.03, 0.09, 0.0, 0.12, 0.0, 0.02, 0.02, 0.13, 0.01, 0.0, 0.01, 0.02, 0.02, 0.0], "other_optical_frequencies_cm-1": [75, 85, 88, 96, 103, 109, 111, 124, 129, 131, 133, 140, 145, 154, 155, 158, 162, 173, 175, 184, 184, 186, 200, 209, 209, 222, 231, 233, 238, 248, 249, 252, 259, 268, 275, 280, 282, 285, 305, 312, 314, 316, 331, 332, 334, 343, 347, 353, 356, 361, 368, 380, 388, 391, 401, 402, 403, 407, 416, 422, 425, 428, 442, 453, 453, 475, 486, 490, 498, 507, 531, 532, 549, 566, 601, 607, 702, 716, 746, 747, 750, 774, 788, 800, 815, 817, 830, 854, 899, 901], "highest_polar_longitudinal_frequency_cm-1": 916}, "measured": ["Measured on Y4Al2O9 (phase not stated): refractive index 1.76 (sputtered film, visible range)."], "structure": {"cell": {"a": 7.373, "b": 10.47, "c": 11.136, "beta": 108.53}, "sites": [["Y", "4e", 0.0232, 0.0956, 0.3064], ["Y", "4e", 0.1624, 0.621, 0.5845], ["Y", "4e", 0.3394, 0.1272, 0.9382], ["Y", "4e", 0.476, 0.6098, 0.2146], ["Al", "4e", 0.217, 0.1798, 0.6277], ["Al", "4e", 0.3459, 0.6777, 0.886], ["O", "4e", 0.0738, 0.2349, 0.4807], ["O", "4e", 0.0777, 0.506, 0.3932], ["O", "4e", 0.2115, 0.0171, 0.653], ["O", "4e", 0.2107, 0.7366, 0.2526], ["O", "4e", 0.2309, 0.2387, 0.2687], ["O", "4e", 0.304, 0.5185, 0.8389], ["O", "4e", 0.3628, 0.731, 0.0378], ["O", "4e", 0.4334, 0.2391, 0.6163], ["O", "4e", 0.436, 0.5074, 0.608]], "relaxed_in": "r²SCAN", "starting_structure": "a measured one from the Crystallography Open Database"}, "ground_state": {"method": "r²SCAN", "program": "dft", "energy_above_hull_meV_per_atom": 20, "magnetic_order": "none"}, "notes_on_the_results": {"notes": ["Of the 10.3 that the ions add to the mean permittivity, 1.27 comes from the vibration at 147 cm⁻¹ (kinetic energy 53% O, 34% Y and 13% Al). The lowest vibration that adds 0.1 or more is at 88 cm⁻¹ (64% Y and 33% O), and adds 0.37. The polar vibrations' mean frequency, weighted by what each adds and taken over inverse squares, is 180 cm⁻¹.", "The lowest optical vibration's kinetic energy is 67% Y and 30% O, and the highest one's 84% O and 16% Al.", "The structure's symmetry forbids piezoelectricity."]}, "run_times": {"this_property": ["r²SCAN DFPT Γ-point phonons, permittivity and Born charges with their ground state (60 atoms, 12 k-points, further k-points of its own for the field's response): 4.7 min on 16 vCPUs (AMD EPYC)."]}}